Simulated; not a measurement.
{"formula": "MoS2", "space_group": "P6_3/mmc", "property": "Raman spectrum", "method": {"name": "harmonic modes at Γ, from force constants by displacements in r²SCAN+rVV10, and Born charges and Raman tensors by perturbation theory in r²SCAN, with Placzek's formula for a powder's areas at 532 nm and 300 K, off resonance", "program": "The DFT code, with our own scripts for the modes, their symmetries and their areas", "known_error": "In our tests on 40 insulators, half of 110 measured Raman lines were met within 1.4%, and nine in ten within 7%; the line of largest area was the one that is measured strongest in 8 of 10 crystals (whose spectra we took from memory), and no efficiency was set against a measured one."}, "notes": ["Strongest means of largest area. Widths aren't calculated, and a narrow line may stand taller."], "caution": "Some of these results are doubtful; see the notes after them.", "values": {"lines_allowed_by_symmetry": 4, "strongest_line_cm-1": 384, "strongest_line_percent_of_area": 54, "strongest_line_efficiency_1e-9_per_cm_per_sr": 2300, "total_efficiency_1e-9_per_cm_per_sr": 4400, "lines": [{"frequency_cm-1": 31, "symmetry": "E2g", "area_percent_of_strongest": null, "kinetic_energy_and_motion": "Mo 60%, S 40%"}, {"frequency_cm-1": 287, "symmetry": "E1g", "area_percent_of_strongest": "<1", "kinetic_energy_and_motion": "S 100%"}, {"frequency_cm-1": 384, "symmetry": "E2g", "area_percent_of_strongest": 100, "kinetic_energy_and_motion": "S 60%, Mo 40%; stretches Mo–S"}, {"frequency_cm-1": 416, "symmetry": "A1g", "area_percent_of_strongest": 86, "kinetic_energy_and_motion": "S 100%"}], "optical_modes_by_where_symmetry_allows_them": {"Raman": "A1g + E1g + 2E2g", "infrared": "A2u + E1u", "neither Raman nor infrared": "2B1g + B2u + E2u"}, "mean_electronic_permittivity": 11.72}, "measured": ["Measured: electronic permittivity 15.2 (2H, in the basal plane, infrared reflectivity).", "Measured: electronic permittivity 15.2 (2H, in the basal plane, 298 K, Lorentz oscillator reflectance fit).", "Measured: electronic permittivity 6.25 (2H, along c, infrared reflectivity)."], "structure": {"cell": {"a": 3.173, "c": 12.435}, "sites": [["Mo", "2c", "1/3", "2/3", 0.25], ["S", "4f", "1/3", "2/3", 0.6249]], "relaxed_in": "r²SCAN+rVV10", "starting_structure": "a measured one from the Crystallography Open Database"}, "ground_state": {"method": "r²SCAN+rVV10", "program": "dft", "energy_above_hull_meV_per_atom": 0, "magnetic_order": "none"}, "notes_on_the_results": {"notes": ["Its lines under 50 cm⁻¹ aren't counted among the strongest, in the shares or in the efficiencies. They lie close to the laser's own line, and their areas go nearly as the inverse square of an unsure frequency. As calculated, and in percent of the strongest line above 50 cm⁻¹, the area is 13 at 31 cm⁻¹.", "This crystal's measured lines, matched by symmetry and order, are as quoted by Molina-Sánchez et al. (arXiv:1606.03017).", "The line at 416 cm⁻¹ is 86% as strong as the strongest, so a small error could make them change places.", "With a least direct gap of only 1.74 eV in r²SCAN+rVV10, the Raman strengths are rough, and in our test a gap of 1.2 eV gave ZnO the wrong strongest line. They grow fast as a gap narrows, so any error in the gap shows in them, and a laser of 2.33 eV that is near the real gap, or above it, gives other strengths, by resonance.", "A separate calculation of its harmonic spectrum, by frozen waves, found no imaginary mode at its own wavevectors.", "The remaining notes are on the crystal's structure and ground state.", "At its size, the gap in r²SCAN+rVV10 is typically 20 to 40% too narrow, by our tests, and can be under half the real one."]}, "run_times": {"this_property": ["r²SCAN+rVV10 finite-difference Γ-point phonons with their ground state (6 atoms, 243 k-points): 39 s on 16 vCPUs (AMD EPYC).", "r²SCAN DFPT permittivity and Born charges with their ground state (6 atoms, 243 k-points, 400-point k-mesh for the field's response in a reduced basis): 81 s on 4 vCPUs (Intel Xeon).", "r²SCAN DFPT Raman tensors and χ⁽²⁾ with their ground state (6 atoms, 98 k-points, 576-point k-mesh for the field's response in a reduced basis): 5.4 min on 16 vCPUs (Intel Xeon).", "Together these used 1.7 vCPU-hours."]}}